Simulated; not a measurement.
{"formula": "Rb3Ba2UO6", "space_group": "C2/m", "property": "Bader charges", "method": {"name": "r²SCAN+U (U = 1 eV on uranium), with Bader's analysis of the density", "program": "our DFT code", "known_error": "In our tests on over 100 crystals, our DFT code's and VASP's mean charges of an element differed by 0.01 e in the median, and by about 0.3 e at most, in perchlorates, where our DFT code's match a calculation with all the electrons."}, "notes": ["A Bader charge is not an oxidation state: in a salt it's usually smaller, and in an alloy it also counts how the atoms share the space.", "Our own script averages the atoms' charges, and gives any maximum of the density on a bond between two like atoms of a non-metal or metalloid to those atoms.", "The values leave out spin–orbit coupling.", "The remaining notes are on the crystal's structure and ground state.", "The ground state's moments on uranium are the spins alone, without the orbital moments that spin–orbit coupling brings. The real moments on uranium, and their order, may be quite different, or they may vanish.", "In our tests on UO₂, CeO₂ and CeF₃, the gap in r²SCAN+U was about 1 to 3 eV too narrow (against the measured gaps in Chen and Kaltsoyannis, J. Phys. Chem. C 126, 11426, 2022; Lukens et al., Chemical Science, 2023; and Itoh et al., Journal of Luminescence, 2009).", "With spin–orbit coupling a gap in r²SCAN+U is usually too narrow, so it needn't be nearer the real one than the gap without.", "r²SCAN+U can choose the wrong magnetic order, or give one to a crystal that really has none."], "caution": "The crystal's structure or ground state is in some doubt; see the notes after the results.", "values": {"mean_charges_e": {"Rb": 0.81, "Ba": 1.52, "U": 2.72, "O": -1.36}, "mean_basin_volumes_Å3": {"Rb": 26.2, "Ba": 25.0, "U": 15.9, "O": 16.8}}, "structure": {"cell": {"a": 6.618, "b": 11.459, "c": 6.842, "beta": 108.88}, "sites": [["Rb", "2a", 0, 0, 0], ["Rb", "4g", 0, 0.3361, 0], ["Ba", "4h", 0, 0.1668, 0.5], ["U", "2d", 0, 0.5, 0.5], ["O", "4i", 0.2861, 0, 0.6866], ["O", "8j", 0.2003, 0.362, 0.6869]], "relaxed_in": "r²SCAN+U (U = 1 eV on uranium)", "starting_structure": "a calculated one from the Alexandria database"}, "ground_state": {"method": "r²SCAN+U", "program": "our DFT code", "energy_above_hull_meV_per_atom": 0, "magnetic_order": "ferromagnetic", "kind_of_order_is_decided_in_this_method": false}, "notes_on_the_results": {"notes": ["The remaining notes are on the crystal's structure and ground state.", "The magnetic order is undecided, since the lowest states are too close to rank with confidence."]}, "run_times": {"this_property": ["Our DFT code, r²SCAN+U single point with Bader charges (12 atoms, 192 k-points, spin-polarised): 19 s on 16 vCPUs (Intel Xeon)."]}}